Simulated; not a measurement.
{"formula": "NpFeC2", "space_group": "Amm2", "property": "Bader charges", "method": {"name": "r²SCAN, with Bader's analysis of the density", "program": "our DFT code", "known_error": "In our tests on over 100 crystals, our DFT code's and VASP's mean charges of an element differed by 0.01 e in the median, and by about 0.3 e at most, in perchlorates, where our DFT code's match a calculation with all the electrons."}, "notes": ["A Bader charge is not an oxidation state: in a salt it's usually smaller, and in an alloy it also counts how the atoms share the space.", "Our own script averages the atoms' charges, and gives any maximum of the density on a bond between two like atoms of a non-metal or metalloid to those atoms.", "Electrons between the atoms, as in an electride, count as an atom's unless the density has a maximum there.", "The values leave out spin–orbit coupling.", "The remaining notes are on the crystal's structure and ground state.", "r²SCAN puts the magnetic metals Cr, Fe and Co too low in energy beside many of their compounds, so one that has been made can seem unstable, most of all where that element is among its competing phases.", "A partly filled 5f shell has several states in r²SCAN, and a calculation can end in one that is up to 0.1 eV per atom above the lowest, with another gap and another ranking of the magnetic orders. In our tests, r²SCAN's volumes for metals with moments on uranium, plutonium or americium ran from 6% too small to 15% too large.", "The ground state's moments on neptunium are the spins alone, without the orbital moments that spin–orbit coupling brings. The real moments on neptunium, and their order, may be quite different, and in many such metals they vanish.", "DFT can miss strong correlation in the 5f bands of neptunium, so the real states at the Fermi level may be quite different.", "r²SCAN can give a metal moments that are too large, or that the real one lacks, and can choose the wrong order."], "caution": "The crystal's structure or ground state is in some doubt; see the notes after the results.", "structure": {"cell": {"a": 3.702, "b": 4.571, "c": 5.951}, "sites": [["Np", "2a", 0, 0, 0], ["Fe", "2b", 0.5, 0, 0.4036], ["C", "4e", 0.5, 0.1557, 0.7125]], "relaxed_in": "r²SCAN", "starting_structure": "a calculated one, made by putting other elements into a structure from the Materials Project or the Crystallography Open Database and relaxing it with the learned potential PET-OMat"}, "values": {"mean_charges_e": {"Np": 1.68, "Fe": 0.43, "C": -1.05}, "mean_basin_volumes_Å3": {"Np": 18.4, "Fe": 11.5, "C": 10.2}}, "ground_state": {"method": "r²SCAN", "program": "our DFT code", "energy_above_hull_meV_per_atom": 38, "magnetic_order": "antiferromagnetic", "kind_of_order_is_decided_in_this_method": false}, "notes_on_the_results": {"notes": ["The remaining notes are on the crystal's structure and ground state.", "The magnetic order is undecided, since the lowest states are too close to rank with confidence.", "In its magnetic order, a distortion strains the crystal by up to 0.7% and shifts atoms by up to 0.03 Å, which is averaged out in the structure that is given."]}, "run_times": {"this_property": ["Our DFT code, r²SCAN single point with Bader charges (8 atoms, 910 k-points, spin-polarised): 72 s on 16 vCPUs (Intel Xeon)."]}}